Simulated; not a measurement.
{"formula": "DyPdSb", "space_group": "P6_3mc", "property": "Mössbauer parameters", "of": {"nucleus": "121Sb"}, "method": {"name": "r²SCAN", "program": "our DFT code", "known_error": "In our tests its isomer shifts missed 16 measured ones by 0.5 mm/s on average, and its quadrupole couplings missed 83 measured ones of various elements, three of them Sb's, by 10% in the median."}, "notes": ["The parameters are for atoms at rest. Velocities are for the γ ray of 37.13 keV. The coupling is eQVzz, for the ground level's tabulated quadrupole moment Q of −543 mb (Stone, IAEA, INDC(NDS)-0833, 2021).", "The isomer shift is against InSb, from the density at the nucleus by a straight line that is fitted to the measured shifts of 16 sites. In our tests that line put InSb itself at +0.47 mm/s, and not at zero. How well it ranks similar crystals hasn't been tested. Any hyperfine field from the 4f moments of Dy is left out.", "Spin–orbit coupling is left out, which can move the gradients at and beside Sb. In our tests it moved some heavy elements' by next to nothing, and Bi's in Bi₂Se₃ by over half.", "The remaining notes are on the crystal's structure and ground state.", "A real form can lie above another if it is made at high pressure or temperature. DFT can also misrank two forms, as r²SCAN puts rutile above anatase, and hcp Co above bcc.", "Dy is calculated as trivalent, with its 4f electrons held in the core, so their moment and levels are left out. Its PAW file is pslibrary's, regenerated with an added f projector that was set by agreement with VASP.", "The ground state's values with spin–orbit coupling are our DFT code's without it, plus the changes that VASP finds in r²SCAN, since our DFT code can't add it with our PAW files that hold 4f electrons in the core."], "structure": {"cell": {"a": 4.565, "c": 7.428}, "sites": [["Dy", "2a", 0, 0, 0], ["Pd", "2b", "1/3", "2/3", 0.162], ["Sb", "2b", "1/3", "2/3", 0.7724]], "relaxed_in": "r²SCAN", "starting_structure": "a calculated one from the Materials Project"}, "values": {"sites": {"Sb": {"isomer_shift_mm_per_s": 2.02, "quadrupole_coupling_mm_per_s": -2.96, "Vzz_1e21_V_per_m2": 6.76, "asymmetry": 0, "Vzz_axis": "along c (towards a neighbouring Pd)"}}}, "ground_state": {"method": "r²SCAN", "program": "our DFT code", "energy_above_hull_meV_per_atom": 62, "magnetic_order_without_4f_moments": "none"}, "notes_on_the_results": {"notes": ["By Löwdin's projections, Sb's valence shell holds 1.49 s and 3.80 p electrons, of which the p orbital along the axis of Vzz holds 1.22 electrons, and the two across it 1.29 each on average. These counts move charge from anions to cations, so they compare only between sites with like neighbours, and to about 0.03 electron. In our tests an imbalance of under 0.2 electron followed the gradient poorly. In a few test crystals an s electron was worth about −19 mm/s of shift, and a p electron +1.", "The remaining notes are on the crystal's structure and ground state.", "The crystal lies 62 meV per atom above another structure of this formula, one from the Materials Project in space group F-43m."]}, "run_times": {"this_property": ["Our DFT code, r²SCAN single point with electric field gradients, 2 runs (6 atoms): 26 s (1,764 k-points) and 42 s (3,564 k-points) on 4 vCPUs (AMD EPYC).", "Our DFT code, r²SCAN single point (6 atoms, 847 k-points): 20 s on 4 vCPUs (AMD EPYC).", "Together these used 5.9 vCPU-minutes."]}}